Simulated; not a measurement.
{"molecule": "TaI4", "what": "How tantalum tetraiodide ionises, takes up an electron and breaks into ions, in the gas", "formula": "I4Ta", "about": "Each species is calculated as one molecule in vacuum, in its lowest form found. Molecules are chosen to fill series, and some have never been made.", "series": ["The ions of MI4, in the gas", "The ions of TaX4, in the gas", "The ions of TaCl₄₋ₙIₙ, in the gas", "The ions of TaIₙ, in the gas", "Ions by the loss of I from MI4, in the gas", "Ions by the loss of X from TaX4, in the gas", "Ions by the loss of I from TaIₙ, in the gas"], "method": {"program": "PySCF 2.15.1, with density fitting. Our own code converges most of its orbitals, by direct minimisation, moves the atoms, and does some of its sums in a faster order.", "structures": "Relaxed in ωB97X-D3(BJ) and def2-TZVP (def2-SVP on C and H past 12 atoms), with core potentials beyond Kr, and with diffuse s and p functions for an anion. Differences of its forces gave the harmonic vibrations. Hirshfeld's charges and spins rest on spherical, spin-restricted Hartree–Fock atoms in their ground configurations, with fractional fillings.", "search": "A neutral's shapes, conformers and spins were searched with the learned potential OrbMol-v2, and then with DFT. Each ion was relaxed in its likely spins, first in def2-SVP, from the neutral's structure, from forms that the potential proposed and, with up to 8 atoms, from stretched and bent ones. It's the lowest form that any start reached, even if its bonds changed. Other isomers weren't searched for, and may lie lower.", "energies": "Differences of single points on those structures, with all electrons and scalar relativity (X2C), in x2c-TZVPPall with diffuse s, p and d functions (on H, x2c-TZVPall with a diffuse s). Each electronic state is the lowest found in ωB97X-D3(BJ), and the other methods start from it. Open shells are unrestricted, and so is a singlet where that was found to lower it. The main method is ωB97M-V, whose VV10 term is added after convergence, and B2GP-PLYP is a double hybrid. Each species has the spin that is lowest in ωB97M-V, unless all three other functionals put another lower. PBE0, and r²SCAN more so, tend to spread a hole or an extra electron too widely, which makes such ions too stable. An anion counts only if it holds its electron, in ωB97M-V and at its own structure, since the energy of one that doesn't depends on the basis.", "CCSD(T)": "On BHandHLYP's determinant of the same state, in x2c-QZVPPall with diffuse s to f functions (on H, x2c-TZVPPall with diffuse s and p). The empty orbitals are cut to the natural ones with fillings over about 10⁻⁴, and MP2 adds the rest. The valence is correlated, with the outer core of groups 1 to 12 and the filled d shell of groups 13 and 14. It isn't extrapolated to a complete basis.", "shared_terms": "Every method's value includes the same spin–orbit shift, from two-component X2C with Boettger's screening, in a split-valence basis, with 30% exact and 70% non-collinear Slater exchange, whose spin part is scaled where a transition metal's spin would otherwise change. In tests that scaling itself lowered a state by up to 0.14 eV (2% of an ionisation energy), and which states had it isn't recorded. The shift can also miss much of a degenerate level's lowering, which matters most in small radicals of heavy metals. Adiabatic values and thresholds are for 0 K, with the same unscaled zero-point energies. Vertical ones have none. An affinity is positive where the anion lies below the neutral.", "neutrals_whose_search_was_refined_in_PBE0-D3(BJ)_in_dft": ["TaI4", "TaI3"]}, "checks_against_measurements": ["On 24 measured vertical ionisation energies of transition metals' compounds (d⁰ and d¹⁰ halides and oxides, metallocenes and two carbonyls), ωB97M-V is off by a mean of 0.22 eV (2.3%), which passes the limit of 5% that was set beforehand, as do its trends. It had no case like this one, so this counts as unchecked.", "On 23 measured adiabatic ionisation energies of transition metals' compounds (small oxides, carbonyls, Cp compounds and three monofluorides), ωB97M-V is off by a mean of 0.22 eV (2.9%), which passes the limit of 5% that was set beforehand, as do its trends. It had no case like this one, so this counts as unchecked.", "On 36 measured adiabatic electron affinities of transition metals' compounds (mostly oxides and carbonyls, with only two halides), ωB97M-V is off by a mean of 0.20 eV (9.8%), which passes the limit of 12% that was set beforehand, as do its trends. It had no case like this one, so this counts as unchecked.", "On 14 measured vertical detachment energies (two thirds of them of metal halides' closed-shell anions), ωB97M-V is off by a mean of 0.13 eV (2.7%), but that is too few to judge. It gave no value for 1 more. Its mean signed error is -2.0%, and its largest is 0.22 eV. Its differences between related molecules are 17% off, and 5 of the 5 that are clearly not zero have the right sign. The other methods' mean errors are PBE0-D3(BJ) 11.1% on 14, r²SCAN-D4 15.0% on 14, B2GP-PLYP-D3(BJ) 5.4% on 14, CCSD(T) 1.2% on 14.", "On 16 measured thresholds of dissociative ionisation (of halomethanes, three hydrides and three carbonyls), ωB97M-V is off by a mean of 0.25 eV (2.1%), which passes the limit of 3% that was set beforehand, as do its trends. It had no case like this one, so this counts as unchecked.", "Vertical affinities and the other thresholds have no check of their own."], "check_of_the_search": "120 of these molecules, of up to 25 atoms, were drawn at random and calculated again from other starts, with twice the search. Of 63 main-group ones, 59 kept their ionisation energies and adiabatic affinity within 0.05 eV (about 0.5% of an ionisation energy), and in 1 a value changed by over 0.2 eV or only one search found the ion. Of 57 with a transition metal, 54 kept their ionisation energies and adiabatic affinity within 0.05 eV (about 0.5% of an ionisation energy), and in none a value changed by over 0.2 eV or only one search found the ion.", "check_in_a_second_code": "Psi4 1.11 repeated ωB97M-V's single points for 56 small molecules drawn at random, from its own first guess and with no search for the electronic state. Of 99 adiabatic ionisation energies and affinities, 88 agree within 0.02 eV (about 0.2% of an ionisation energy, or 1% of an affinity), and 9 differ by over 0.1 eV. In 8 of those Psi4's total energies are the higher, as they would be if it stopped in a higher state. The median difference is 0.3 meV. ", "doubts": ["ωB97X-D3(BJ)'s bonds from iodine to heavy atoms are often 1 to 2% shorter than PBE0-D3(BJ)'s, and probably too short and stiff. We estimate that this lowers every method's vertical affinity and detachment energy by about 0.05 eV for each iodine, and by up to 0.3 eV (10 to 17%) in SnI4.", "Some of these results are doubtful; see the notes after them."], "ionisation": {"vertical_ionisation_energy": {"eV": {"ωB97M-V": 6.94, "PBE0-D3(BJ)": 6.67, "r²SCAN-D4": 6.53, "B2GP-PLYP-D3(BJ)": 6.35, "CCSD(T)": 6.53}, "agreement": "They agree on its sign, and span 0.59 eV (9% of ωB97M-V's).", "of_which_eV": {"spin–orbit": -0.03}}, "adiabatic_ionisation_energy": {"eV": {"ωB97M-V": 6.88, "PBE0-D3(BJ)": 6.64, "r²SCAN-D4": 6.55, "B2GP-PLYP-D3(BJ)": 6.37, "CCSD(T)": 6.59}, "agreement": "They agree on its sign, and span 0.51 eV (7% of ωB97M-V's).", "of_which_eV": {"zero-point": 0.01, "spin–orbit": -0.03}}, "the_ion's_relaxation_from_the_neutral's_structure_in_ωB97M-V_eV": -0.08, "the_orbital_that_is_emptied_in_ωB97M-V": {"percent_on": {"Ta 5d": 64, "I 5p": 31, "beyond the free atoms' filled and partly filled shells": 4}, "rms_radius_Å": 2.0, "without_that_electron_it_is_a": "singlet"}}, "attachment": {"vertical_electron_affinity": {"eV": {"ωB97M-V": 2.3, "PBE0-D3(BJ)": 2.13, "r²SCAN-D4": 2.08, "B2GP-PLYP-D3(BJ)": 1.94, "CCSD(T)": 2.06}, "agreement": "They agree on its sign, and span 0.36 eV (16% of ωB97M-V's).", "of_which_eV": {"spin–orbit": -0.02}}, "adiabatic_electron_affinity": {"eV": {"ωB97M-V": 2.62, "PBE0-D3(BJ)": 2.4, "r²SCAN-D4": 2.37, "B2GP-PLYP-D3(BJ)": 2.22, "CCSD(T)": 2.41}, "agreement": "They agree on its sign, and span 0.40 eV (15% of ωB97M-V's).", "of_which_eV": {"zero-point": 0.01, "spin–orbit": -0.02}}, "anion's_vertical_detachment_energy": {"eV": {"ωB97M-V": 2.69, "PBE0-D3(BJ)": 2.48, "r²SCAN-D4": 2.42, "B2GP-PLYP-D3(BJ)": 2.29, "CCSD(T)": 2.41}, "agreement": "They agree on its sign, and span 0.40 eV (15% of ωB97M-V's).", "of_which_eV": {"spin–orbit": -0.03}}, "the_ion's_relaxation_from_the_neutral's_structure_in_ωB97M-V_eV": -0.31, "the_extra_electron's_orbital_in_the_relaxed_anion_in_ωB97M-V": {"percent_on": {"Ta 5d": 69, "I 5p": 26, "beyond the free atoms' filled and partly filled shells": 5}, "rms_radius_Å": 2.0, "without_that_electron_it_is_a": "doublet"}}, "breaking": {"a_threshold_is": "The least energy that an electron has to bring, for two parts at rest in their lowest forms. An ion can appear later than that, since no barrier or rate of breaking is calculated, and attachment happens only at the molecule's resonances, which aren't calculated either. A negative threshold means that the step gives out energy. To break a bond into neutrals or an ion pair, an electron usually has to excite the molecule first, which can take several eV more than the energy given. Only the breaks that are listed were calculated, and another, such as one within a ligand or the loss of H2 or HX, may need less.", "breaks": [{"parts": [{"species": "TaI3", "name": "tantalum triiodide", "spins": {"TaI3": "triplet", "TaI3⁺": "doublet", "TaI3⁻": "quartet"}, "in_ωB97M-V_eV": {"adiabatic ionisation energy": 7.16, "adiabatic electron affinity": 2.03}}, {"species": "I", "name": "iodine atom", "spins": {"I": "doublet", "I⁺": "triplet", "I⁻": "singlet"}, "in_ωB97M-V_eV": {"adiabatic ionisation energy": 10.32, "adiabatic electron affinity": 2.92}}], "thresholds": [{"bond dissociation energy at 0 K": "TaI4 → TaI3 + I", "eV": {"ωB97M-V": 2.97, "PBE0-D3(BJ)": 3.18, "r²SCAN-D4": 3.16, "B2GP-PLYP-D3(BJ)": 3.42, "CCSD(T)": 3.05}, "agreement": "They agree on its sign, and span 0.45 eV (15% of ωB97M-V's).", "of_which_eV": {"zero-point": -0.02, "spin–orbit": -0.32}}, {"dissociative ionisation": "e⁻ + TaI4 → TaI3⁺ + I + 2 e⁻", "eV": {"ωB97M-V": 10.12, "PBE0-D3(BJ)": 10.17, "r²SCAN-D4": 10.07, "B2GP-PLYP-D3(BJ)": 10.19, "CCSD(T)": 9.96}, "agreement": "They agree on its sign, and span 0.23 eV (2% of ωB97M-V's).", "of_which_eV": {"zero-point": -0.01, "spin–orbit": -0.3}, "dissociation_energy_of_TaI4⁺_into_these_in_ωB97M-V_eV": 3.24}, {"dissociative ionisation": "e⁻ + TaI4 → TaI3 + I⁺ + 2 e⁻", "eV": {"ωB97M-V": 13.29, "PBE0-D3(BJ)": 13.54, "r²SCAN-D4": 13.54, "B2GP-PLYP-D3(BJ)": 13.68, "CCSD(T)": 13.31}, "agreement": "They agree on its sign, and span 0.39 eV (3% of ωB97M-V's).", "of_which_eV": {"zero-point": -0.02, "spin–orbit": -0.53}, "dissociation_energy_of_TaI4⁺_into_these_in_ωB97M-V_eV": 6.4}, {"dissociative attachment": "e⁻ + TaI4 → TaI3⁻ + I", "eV": {"ωB97M-V": 0.93, "PBE0-D3(BJ)": 1.21, "r²SCAN-D4": 1.26, "B2GP-PLYP-D3(BJ)": 1.6, "CCSD(T)": 1.11}, "agreement": "They agree on its sign, and span 0.67 eV (72% of ωB97M-V's).", "of_which_eV": {"zero-point": -0.03, "spin–orbit": -0.22}, "dissociation_energy_of_TaI4⁻_into_these_in_ωB97M-V_eV": 3.55}, {"dissociative attachment": "e⁻ + TaI4 → TaI3 + I⁻", "eV": {"ωB97M-V": 0.04, "PBE0-D3(BJ)": 0.21, "r²SCAN-D4": 0.16, "B2GP-PLYP-D3(BJ)": 0.5, "CCSD(T)": 0.11}, "agreement": "They leave its sign open, as one is within 0.05 eV of zero, and span 0.46 eV.", "of_which_eV": {"zero-point": -0.02, "spin–orbit": -0.01}, "dissociation_energy_of_TaI4⁻_into_these_in_ωB97M-V_eV": 2.66}, {"ion pair": "e⁻ + TaI4 → TaI3⁺ + I⁻ + e⁻", "eV": {"ωB97M-V": 7.2, "PBE0-D3(BJ)": 7.2, "r²SCAN-D4": 7.06, "B2GP-PLYP-D3(BJ)": 7.28, "CCSD(T)": 7.03}, "agreement": "They agree on its sign, and span 0.25 eV (3% of ωB97M-V's).", "of_which_eV": {"zero-point": -0.01, "spin–orbit": 0.01}}]}], "notes": ["In ωB97M-V the lowest dissociative ionisation here is e⁻ + TaI4 → TaI3⁺ + I + 2 e⁻, at 10.12 eV. It's the lowest in the other methods too.", "In ωB97M-V the lowest dissociative attachment here is e⁻ + TaI4 → TaI3 + I⁻, at 0.04 eV. It's the lowest in the other methods too."]}, "structures": [{"species": "TaI4", "spin": "doublet", "⟨S²⟩_in_ωB97M-V": 0.76, "in_ωB97X-D3(BJ)": {"parts": [{"part": "Ta", "count": 1, "Hirshfeld_charge_e": 0.28, "Hirshfeld_spin": 0.76}, {"part": "I", "count": 4, "distances_Å": {"Ta–I": 2.589}, "Hirshfeld_charge_e": -0.07, "Hirshfeld_spin": 0.06}], "angles_degrees": {"I–Ta–I": [107, 114]}, "zero_point_energy_eV": 0.069, "harmonic_wavenumbers_cm⁻¹": "25i 33 44 54 57 188 235 248 250", "atoms_Å": "Ta 0.000 0.000 0.000; I -0.096 2.063 -1.562; I -1.355 0.279 2.189; I 2.479 -0.350 0.659; I -1.028 -1.998 -1.286"}}, {"species": "TaI4⁺", "spin": "singlet", "spins_relaxed": ["singlet", "triplet"], "starts_relaxed": {"by the learned potential": 24, "by DFT": 9}, "in_ωB97X-D3(BJ)": {"parts": [{"part": "Ta", "count": 1, "Hirshfeld_charge_e": 0.39}, {"part": "I", "count": 4, "distances_Å": {"Ta–I": 2.528}, "Hirshfeld_charge_e": 0.15}], "angles_degrees": {"I–Ta–I": [109, 110]}, "zero_point_energy_eV": 0.083, "harmonic_wavenumbers_cm⁻¹": "57 58 64 65 65 210 275 275 276", "atoms_Å": "Ta 0.000 0.000 0.000; I -0.187 2.026 -1.499; I -1.392 0.355 2.080; I 2.418 -0.339 0.651; I -0.833 -2.044 -1.232"}}, {"species": "TaI4⁻", "spin": "triplet", "⟨S²⟩_in_ωB97M-V": 2.01, "spins_relaxed": ["singlet", "triplet"], "electronic_energies_of_other_low_spins_over_this_one_eV": {"singlet": {"ωB97M-V": 0.29, "PBE0-D3(BJ)": 0.31, "r²SCAN-D4": 0.37, "B2GP-PLYP-D3(BJ)": 0.3, "note": "This is a mixture of spins (⟨S²⟩ is 1.00 in ωB97M-V), so the pure singlet's gap may differ much. It's probably about twice as large."}}, "starts_relaxed": {"by the learned potential": 40, "by DFT": 17}, "in_ωB97X-D3(BJ)": {"parts": [{"part": "Ta", "count": 1, "Hirshfeld_charge_e": 0.15, "Hirshfeld_spin": 1.55}, {"part": "I", "count": 4, "distances_Å": {"Ta–I": 2.673}, "Hirshfeld_charge_e": -0.29, "Hirshfeld_spin": 0.11}], "angles_degrees": {"I–Ta–I": [109, 110]}, "zero_point_energy_eV": 0.061, "harmonic_wavenumbers_cm⁻¹": "26 28 44 45 45 159 211 211 211", "atoms_Å": "Ta 0.000 0.000 0.000; I -0.154 2.183 -1.534; I -1.430 0.365 2.229; I 2.552 -0.441 0.657; I -0.963 -2.105 -1.337"}}], "notes_on_the_results": {"doubts": ["ωB97M-V is 0.41 eV from CCSD(T) for the vertical ionisation energy, so the main value is unsure.", "The spin–orbit shift, which is only rough for a transition metal's ions, is 0.53 eV for e⁻ + TaI4 → TaI3 + I⁺ + 2 e⁻ (and over 0.3 eV for 1 more threshold).", "The singlet of TaI3 lies too close to its triplet to be sure of its spin."]}, "run_times": ["ωB97X-D3(BJ) relaxations of a neutral species, with its vibrations, and its single points in four functionals and with spin–orbit coupling, and its ions at that structure, its Hartree–Fock orbitals and its dipole in small fields, in PySCF (5 atoms): 1,464 s on 16 vCPUs (AMD EPYC).", "CCSD(T) in a quadruple-zeta basis, in PySCF, 12 runs (4 to 5 atoms): 318 to 5,161 s each on 16 vCPUs (AMD EPYC, Intel Xeon).", "search over the ions' shapes, conformers and spins, with the learned potential OrbMol-v2, 2 runs (4 to 5 atoms): 20 to 53 s each on 4 vCPUs (AMD EPYC).", "ωB97X-D3(BJ) relaxations of a cation, with its vibrations, and its single points in four functionals and with spin–orbit coupling, in PySCF (5 atoms): 1,291 s on 16 vCPUs (Intel Xeon).", "ωB97X-D3(BJ) relaxations of an anion, with its vibrations, and its single points in four functionals and with spin–orbit coupling, in PySCF (5 atoms): 1,541 s on 16 vCPUs (AMD EPYC).", "ωB97X-D3(BJ) relaxations of a neutral species, with its vibrations, and its single points in four functionals and with spin–orbit coupling, and its ions at that structure, its Hartree–Fock orbitals and its dipole in small fields, in PySCF (4 atoms): 2,292 s on 8 vCPUs (AMD EPYC).", "ωB97X-D3(BJ) relaxations of a cation, with its vibrations, and its single points in four functionals and with spin–orbit coupling, in PySCF (4 atoms): 937 s on 8 vCPUs (AMD EPYC).", "ωB97X-D3(BJ) relaxations of an anion, with its vibrations, and its single points in four functionals and with spin–orbit coupling, in PySCF (4 atoms): 1,861 s on 8 vCPUs (AMD EPYC).", "ωB97X-D3(BJ) relaxations of a neutral species, with its vibrations, and its single points in four functionals and with spin–orbit coupling, and its ions at that structure, its Hartree–Fock orbitals and its dipole in small fields, in PySCF (1 atoms): 43 s on 4 vCPUs (AMD EPYC).", "CCSD(T) in a quadruple-zeta basis, in PySCF, 3 runs (1 atoms): 11 to 45 s each on 4 vCPUs (AMD EPYC).", "ωB97X-D3(BJ) relaxations of a cation, with its vibrations, and its single points in four functionals and with spin–orbit coupling, in PySCF (1 atoms): 61 s on 4 vCPUs (AMD EPYC).", "ωB97X-D3(BJ) relaxations of an anion, with its vibrations, and its single points in four functionals and with spin–orbit coupling, in PySCF (1 atoms): 39 s on 4 vCPUs (AMD EPYC)."]}